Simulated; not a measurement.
{"formula": "YbCo6Ge6", "space_group": "P6/mmm", "property": "electric field gradients and quadrupole couplings", "method": {"name": "r²SCAN", "program": "dft", "known_error": "In our tests on 74 crystals, none a known magnet or with a U, 83 quadrupole couplings lay typically 10% from the measured ones, but small ones can be far off, and in four salts with nearly degenerate d orbitals Fe's Mössbauer splittings were mostly 1.6 to 3 times too large."}, "notes": ["The gradients are for atoms at rest. Vzz is the tensor's principal value of largest size. A coupling is the size of eQVzz/h, for the isotope's tabulated quadrupole moment Q (Stone, IAEA, INDC(NDS)-0833, 2021). A site's number counts its element's sites in the structure's order.", "Spin–orbit coupling is left out, which can move the gradients at and beside Yb. In our tests it moved some heavy elements' by next to nothing, and Bi's in Bi₂Se₃ by over half.", "The remaining notes are on the crystal's structure and ground state.", "r²SCAN binds trivalent Yb too weakly, by about 0.6 eV for each Yb atom beyond its usual error, and divalent YbCl₂ by 0.4, in our tests against measurement. It also puts Yb's filled 4f levels too high, which narrows the gap of a compound of divalent Yb or closes it. r²SCAN puts the magnetic metals Cr, Fe and Co too low in energy beside many of their compounds, so one that has been made can seem unstable, most of all where that element is among its competing phases.", "A non-collinear magnetic order, of which none was calculated, may be lower.", "r²SCAN can give a metal moments that are too large, or that the real one lacks, and can choose the wrong order."], "caution": "Some of these results are doubtful; see the notes after them.", "values": {"sites": {"Yb": {"Vzz_1e21_V_per_m2": null}, "Co": {"Vzz_1e21_V_per_m2": -4.5, "asymmetry": 0.65, "isotope": "59Co", "quadrupole_coupling_size_MHz": 45.7, "highest_NQR_line_MHz": 9.36}, "Ge1": {"Vzz_1e21_V_per_m2": -9.82, "asymmetry": 0.28, "isotope": "73Ge", "quadrupole_coupling_size_MHz": 46.6, "highest_NQR_line_MHz": 7.71}, "Ge2": {"Vzz_1e21_V_per_m2": -14.7, "asymmetry": 0.1, "isotope": "73Ge", "quadrupole_coupling_size_MHz": 69.5, "highest_NQR_line_MHz": 11.6}, "Ge3": {"Vzz_1e21_V_per_m2": -9.09, "asymmetry": 0.06, "isotope": "73Ge", "quadrupole_coupling_size_MHz": 43.1, "highest_NQR_line_MHz": 7.18}}}, "structure": {"cell": {"a": 5.063, "c": 7.847}, "sites": [["Yb", "1a", 0, 0, 0], ["Co", "6i", 0.5, 0, 0.2517], ["Ge", "2c", "1/3", "2/3", 0], ["Ge", "2d", "1/3", "2/3", 0.5], ["Ge", "2e", 0, 0, 0.3444]], "relaxed_in": "r²SCAN", "starting_structure": "a calculated one from the Materials Project"}, "ground_state": {"method": "r²SCAN", "program": "dft", "energy_above_hull_meV_per_atom": 62, "magnetic_order": "antiferromagnetic"}, "notes_on_the_results": {"notes": ["In 10²¹ V/m², Vzz comes out as −5.72 (asymmetry 0.59) at Yb. That isn't given as a value, since the f shell may be partly filled, and this calculation can't be relied on for which of its orbitals are filled.", "By Löwdin's projections, Co's d orbitals hold 7.91 electrons, and dxy + dx²−y² − (dxz + dyz)/2 − dz² is −0.23, with z along the axis of Vzz. These counts move charge from anions to cations, so they compare only between sites with like neighbours, and to about 0.03 electron. A positive imbalance makes Vzz more positive, but uneven p orbitals, which aren't counted, often outweigh it.", "At Ge1, Ge2 and Ge3, a coarser mesh of k-points may change the gradient by up to a quarter, or by 0.04 × 10²¹ V/m² where it is small.", "The gradients are those of the magnetic state, whose order, uneven filling of the orbitals or slight distortion can give a site a gradient or an asymmetry that the structure's symmetry forbids. Where it makes a site's atoms differ, the largest is given. Vzz runs from −4.50 to +1.43 at Co. An NQR line leaves out the hyperfine field of that order, which would split it.", "The remaining notes are on the crystal's structure and ground state.", "In its magnetic order, a distortion strains the crystal by up to 1.0% and shifts atoms by up to 0.01 Å, which is averaged out in the structure that is given.", "Spin–orbit coupling takes the ground state's density of states at the Fermi level from 0.50 to 0.71 per eV per atom. So large a change may come from a sharp peak, and is then unreliable."]}, "run_times": {"this_property": ["r²SCAN single point with electric field gradients, 2 runs (13 atoms, spin-polarised): 2.9 min (480 k-points) and 6.6 min (1,024 k-points) on 16 vCPUs (AMD EPYC).", "r²SCAN single point (13 atoms, 800 k-points, spin-polarised): 5.3 min on 16 vCPUs (AMD EPYC).", "Together these used 4.0 vCPU-hours."]}}